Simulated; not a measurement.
{"property": "binding of a point defect to a dislocation", "host": "Si", "host_structure": "diamond-cubic", "dislocation": "Frank partial of vacancy type", "burgers_vector": "1/3⟨111⟩, 3.14 Å long", "line": "⟨110⟩", "fault_plane": "{111}", "form": "5/7 ring, with every atom fourfold (rings as seen along the line), which in r²SCAN lies 0.07 eV/Å above the lowest form found", "defect": "Cd in place of Si", "series": ["Substitutes for Si, and its vacancy, at the Frank partial of vacancy type in Si, by defect", "Cd in place of Si at the dislocations of Si, by dislocation", "Substitutional Cd at the Frank partial of vacancy type in diamond-cubic elements, by host"], "definition": "The defect's energy in the perfect crystal less that at its best place found at the core, each over the same cell without it, so that a positive value means attraction. The defect is defined by the atoms added and removed, and may take any shape. The main value has the Fermi level at the middle of each method's own gap, and on each side the charge that HSE06 makes stable there, among those found. The cores' own bands keep their filling.", "cell": "A periodic cell of 616 atoms, 15.4 Å long along the line, has two straight dislocations of opposite sign, joined by a ribbon of intrinsic stacking fault. Each lies 16 Å from the nearest other, and the cell was strained to cancel its mean stress, except along the line. One dislocation takes the defect.", "method": "Plane-wave PAW DFT in our DFT code, at 0 K, with no vibrations or spin–orbit coupling. Every run has a cutoff of 330 eV (the middle of its fade, and below the program's default for many elements) and Gaussian smearing of 0.01 eV. r²SCAN relaxed the structures, at its own lattice. The values in HSE06 and a dielectric-dependent r²SCAN hybrid (8.5% exact exchange, which is 1/ε∞ in r²SCAN) are single points on those. Each supercell's energy follows our DFT code's search for lower electronic states, magnetic ones included. The reference is a perfect supercell of 576 atoms with the same length along the line. Forces are under 0.02 eV/Å, at the k-point (¼, ¼, ¼). Charged cells have Kumagai and Oba's correction, with r²SCAN's static permittivity (a mean of 11.7), and the two cells are aligned by the potential at the atoms farthest from the cores. A charge counts only where our own test finds its carriers bound to the defect, and not spread through the cell or along a core. A carrier that only a hybrid's own relaxation would trap is missed.", "search": "At the core the learned potential PET-MAD made 65 relaxations, from unlike sites and from random leaps. At each charge of the main search another learned potential relaxed 45 starts. DFT relaxed 15 structures: the lowest of those and some sites picked for their strain or bonding, and at other charges its own lowest and some with a bond opened. The perfect crystal was searched likewise, with 8 in DFT.", "known_errors": "This kind of calculation missed its small check against measurements. In Si, r²SCAN binds neutral O 44% and neutral B 90% more strongly than measured, and neutral Au 53% more weakly, though measurements average over sites. A weaker check of sites, mostly against images of nitride alloys, passed with 9 of 10: in eight cases in GaN, AlN and diamond (four from one experiment) r²SCAN puts the solute on the observed side of the core, as its size alone would, and in GaN it picks the dislocation that gathers more Al, but not the one that gathers more Mg. Binding energies in other hosts, and the charge levels, are unchecked. In 15 repeats, a cell with 1.8 times the atoms changed r²SCAN's binding by 0.025 eV (3%) on average, and by up to 0.08 eV (20%) for a charged dopant in GaAs. In 5, a longer line changed it by 0.016 eV (1%) on average. In 29 random cases, two searches from different seeds, one twice as wide and neither with exchanges of atoms, gave main values within 0.05 eV in 25. For a vacancy and an interstitial in SiC they differed by 0.6 and 0.7 eV (19 and 66%). In 6 cases the energy at some charge differed by over 0.1 eV, so the other charges and the levels are less sure. On 67 bindings in 14 semiconductors, r²SCAN in VASP differed by 0.024 eV (2%) on average, and at most by 0.18 eV (43%), for Cu in InP. That leaves out five in which VASP ended in another spin state, and those in which it gave no value. In 58 tests of r²SCAN, PBEsol and RPBE on small cells, these settings gave forces within 0.5% of those at 600 eV with the default cores.", "charge": {"at_the_core": 0, "in_the_perfect_crystal": -1}, "binding_energy_eV": {"r²SCAN": 2.55, "HSE06": 2.73, "dielectric-dependent r²SCAN hybrid": 2.62}, "agreement": "All find attraction. They span 0.18 eV, or 7% of their mean size.", "by_charge": {"+2": {"r²SCAN at the core": "leaves holes in a band", "r²SCAN in the perfect crystal": "4 Si at 2.52–2.56 Å, 0.0 μB, and metastable, as freeing carriers to a band gains 0.17 eV"}, "+1": {"r²SCAN at the core": "not calculated", "r²SCAN in the perfect crystal": "4 Si at 2.55–2.56 Å, 3.0 μB"}, "0": {"r²SCAN at the core": "4 Si at 2.52–2.79 Å, 0.0 μB", "r²SCAN in the perfect crystal": "4 Si at 2.49–2.58 Å, 2.0 μB", "binding_eV": {"r²SCAN": 2.63, "HSE06": 2.83}}, "−1": {"r²SCAN at the core": "5 Si at 2.59–2.85 Å, 1.0 μB, and metastable, as freeing carriers to a band gains 0.40 eV", "r²SCAN in the perfect crystal": "4 Si at 2.48–2.59 Å, 1.0 μB"}, "−2": {"r²SCAN at the core": "5 Si at 2.58–3.00 Å, 0.0 μB, but not stable while the clean core is neutral, so the core itself may hold these carriers", "r²SCAN in the perfect crystal": "4 Si at 2.47–2.48 Å, 0.0 μB"}}, "charge_levels": {"about": "Transitions between the charges that count, in eV above the perfect crystal's valence edge, so with no shallow, hydrogen-like ones. HSE06 has only the charges that r²SCAN makes stable, or nearly so, in or near its gap, at the core or in the crystal. The core's are given only within the window in which the clean core stays neutral, as judged by the clean array's bands and by opening a bond to trap two carriers.", "r²SCAN": {"crystal's_gap": 0.77, "in_the_perfect_crystal": {"+1/0": 0.07, "0/−1": 0.3, "−1/−2": 0.63}, "window": [0.15, 0.54], "at_the_core": "none found", "binding_eV_with_the_Fermi_level_at_the_window's_ends": [2.63, 2.4]}, "HSE06": {"crystal's_gap": 1.15, "in_the_perfect_crystal": {"+1/0": 0.2, "0/−1": 0.47, "−1/−2": 0.83}, "window": [0.17, 0.92], "at_the_core": "none found", "binding_eV_with_the_Fermi_level_at_the_window's_ends": [2.8, 2.3]}}, "by_place": {"about": "r²SCAN's binding at each unlike place that it relaxed, with the charge 0 there and in the perfect crystal.", "columns": ["x from the core's middle (Å)", "y", "the clean site's volume (% over the crystal's)", "nearest atoms", "binding (eV)"], "rows": [[1.8, -1.2, 5.8, "4 Si at 2.52–2.79 Å, with 0 μB, for 2 in the crystal", 2.63], [2.6, 0.4, 4.9, "5 Si at 2.56–2.89 Å, with 0 μB, for 2 in the crystal", 1.94], [-0.2, -0.1, -3.4, "5 Si at 2.50–2.89 Å, with 0 μB, for 2 in the crystal", 1.72], [2.6, 0.3, 4.9, "5 Si at 2.58–3.01 Å, with 0 μB, for 2 in the crystal", 1.71], [2.6, 2.4, 9.8, "4 Si at 2.60–2.65 Å, with 0 μB, for 2 in the crystal", 1.25], [-2.4, 1.2, -10.0, "6 Si at 2.52–2.82 Å, with 0 μB, for 2 in the crystal", 0.29], [-7.4, 10.7, 0.2, "4 Si at 2.47–2.59 Å, with 0 μB, for 2 in the crystal", 0.14, "between the dislocations"]]}, "structures_in_r²SCAN": {"about": "Of the main states. Atoms are given in Å from the guest, with z along the line, and at the core y normal to {111}. The crystal's nearest neighbours are 2.36 Å apart. A Löwdin charge depends on its basis, and suits only a comparison of the two places.", "clean_core": {"period_ang": 3.85, "in_7.70_ang_of_line": {"rings_of_3_4_5_or_7_atoms": {"5": 4, "7": 6}, "atoms_without_their_four_usual_neighbours": {}}, "shortest_and_longest_bonds_ang": {"Si–Si": [2.26, 2.56]}, "least_and_greatest_bond_angle_deg": [85, 134]}, "at_the_core": {"ang_from_the_core's_middle": 2.2, "side": "away from the extra half-plane (stretched)", "clean_site's_Voronoi_volume_percent_over_the_crystal's": 5.8, "clean_site's_neighbours": {"Si": 4}, "electron's_potential_energy_at_the_clean_site_over_the_far_atoms'_eV": -0.27, "nearest_atoms": "4 Si at 2.52–2.79 Å", "ang_off_its_site": 0.47, "host_atoms_that_moved_over_0.3_bonds": 0, "Lowdin_charge_e": 1.17, "moment_added_to_the_cell_muB": 0.0, "atoms": ["Cd 0.00 0.00 0.00", "Si 1.10 1.42 1.77", "Si -0.31 -2.51 -0.04", "Si -1.92 1.16 -1.62", "Si 0.51 1.41 -2.35", "Si -2.06 1.00 2.47", "Si -2.51 2.23 0.42", "Si -0.05 0.24 3.47", "Si 2.85 0.45 -2.03", "Si 0.92 -3.10 1.85", "Si 3.23 0.48 1.83", "Si 0.86 -3.07 -2.00", "Si -3.55 -0.66 -1.74", "Si 3.07 -1.98 1.84", "Si 3.01 -2.00 -2.00"]}, "in_the_perfect_crystal": {"nearest_atoms": "4 Si at 2.48–2.59 Å", "ang_off_its_site": 0.07, "host_atoms_that_moved_over_0.3_bonds": 0, "Lowdin_charge_e": 1.28, "moment_added_to_the_cell_muB": 1.0, "guest's_Hirshfeld_moment_muB": 0.14, "charge_correction_eV": 0.06, "atoms": ["Cd 0.00 0.00 0.00", "Si -2.32 -0.88 -0.10", "Si 0.07 2.48 -0.10", "Si 1.26 -0.88 1.95", "Si 1.24 -0.86 -2.11", "Si 0.07 -0.04 3.79", "Si -1.06 3.14 1.84", "Si -3.32 -0.05 1.85", "Si -3.35 -0.04 -1.99", "Si -2.24 -3.20 -0.05", "Si 0.03 -0.01 -3.91", "Si -1.08 3.18 -2.00", "Si 2.28 3.18 -0.06", "Si 1.18 -3.20 1.92", "Si 3.41 -0.04 1.91", "Si 1.15 -3.19 -1.97", "Si 3.40 -0.02 -1.98"]}}, "run_times": ["r²SCAN relaxation of the host alone in the dipole's cell, with a search for lower electronic states, in our DFT code (616 atoms): 462 s on 32 vCPUs (AMD EPYC).", "a search of a defect's sites and shapes, with the learned potential PET-MAD, 2 runs (576 to 616 atoms): 211 to 289 s each on 16 vCPUs (AMD EPYC).", "r²SCAN relaxation of the defect in the dipole's cell, with a search for lower electronic states, in our DFT code, 15 runs (616 atoms): 32 to 71 s each on one H100.", "relaxations with a learned potential, and not DFT, 9 runs (576 to 616 atoms): 3 to 10 s each on one shared H100.", "r²SCAN relaxation of the host after the guest has left, in the dipole's cell, with a search for lower electronic states, in our DFT code, 3 runs (616 atoms): 28 to 30 s each on one H100.", "HSE06 single point of the defect in the dipole's cell, with a search for lower electronic states, in our DFT code, 2 runs (616 atoms): 52 to 55 s each on one H100.", "HSE06 single point of the host alone in the dipole's cell, with a search for lower electronic states, in our DFT code (616 atoms): 51 s on one H200.", "r²SCAN relaxation of carriers that the clean core traps, in the dipole's cell, with a search for lower electronic states, in our DFT code, 2 runs (616 atoms): 401 to 707 s each on 32 vCPUs (AMD EPYC).", "dielectric-dependent r²SCAN hybrid single point of the defect in the dipole's cell, with a search for lower electronic states, in our DFT code (616 atoms): 69 s on one H100.", "dielectric-dependent r²SCAN hybrid single point of the host alone in the dipole's cell, with a search for lower electronic states, in our DFT code (616 atoms): 67 s on one H200.", "r²SCAN relaxation of the host alone in the perfect supercell, with a search for lower electronic states, in our DFT code (576 atoms): 321 s on 32 vCPUs (AMD EPYC).", "r²SCAN relaxation of the defect in the perfect supercell, with a search for lower electronic states, in our DFT code, 8 runs (576 atoms): 26 to 270 s each on one H100.", "HSE06 single point of the defect in the perfect supercell, with a search for lower electronic states, in our DFT code, 5 runs (576 atoms): 49 to 373 s each on one H100.", "HSE06 single point of the host alone in the perfect supercell, with a search for lower electronic states, in our DFT code (576 atoms): 47 s on one H100.", "dielectric-dependent r²SCAN hybrid single point of the defect in the perfect supercell, with a search for lower electronic states, in our DFT code (576 atoms): 69 s on one H100.", "dielectric-dependent r²SCAN hybrid single point of the host alone in the perfect supercell, with a search for lower electronic states, in our DFT code (576 atoms): 56 s on one H200."]}